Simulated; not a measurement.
{"formula": "W5MoCr4", "space_group": "P4/mmm", "property": "orbital make-up of the electronic states", "method": {"name": "r²SCAN, with Löwdin's projections of the states", "program": "our DFT code", "known_error": "In our tests on 61 crystals, our DFT code and VASP agreed within 0.05 eV on a centre and 1 point on a share nine times in ten, but another choice of orbitals often changes a share by 10 to 60% of itself, and typically moves a centre by 0.1 eV, or by 0.3 for an early metal's d and 0.7 for a metal's p."}, "notes": ["Our DFT code projects the states on free atoms' orbitals, made orthogonal by Löwdin's method, and our own script averages over energy, so counts and shares are approximate.", "A shell's centre is the mean energy of the middle 80% of its filled states, over all its element's atoms, and its marks are the means around their 10% and 90% points. Its count includes its share of the bonds, so a formally empty shell has one too.", "Energies are from the Fermi level, and states are counted down to −17 eV. A shell may have gaps between its marks, so its centre is a mean and needn't be a level. Weight in a distant band can pull a mark far out, and the centre too.", "Densities of states are of both spins, and are converged to about 5%, except beside narrow peaks and in dips. Those at the Fermi level are averaged over about 0.1 eV, so beside a steep edge they take in its tail.", "The rest of the states lies in shells that aren't named, such as most elements' outer s, or in no orbital, as between the atoms. Most metals' empty p shells aren't projected on, so their neighbours' counts and shares take in part of that weight.", "These states are calculated without spin–orbit coupling, which would split W 5d.", "The remaining notes are on the crystal's structure and ground state.", "r²SCAN puts the magnetic metals Cr, Fe and Co too low in energy beside many of their compounds, so one that has been made can seem unstable, most of all where that element is among its competing phases."], "caution": "The crystal's structure or ground state is in some doubt; see the notes after the results.", "structure": {"cell": {"a": 3.043, "c": 15.219}, "sites": [["W", "1a", 0, 0, 0], ["W", "2g", 0, 0, 0.1964], ["W", "2g", 0, 0, 0.3933], ["Mo", "1d", 0.5, 0.5, 0.5], ["Cr", "2h", 0.5, 0.5, 0.0983], ["Cr", "2h", 0.5, 0.5, 0.2952]], "relaxed_in": "r²SCAN", "starting_structure": "a calculated one from the Alexandria database"}, "values": {"filled_shells": {"W 5d": {"electrons_per_atom": 4.8, "centre_eV": -3.08, "lower_mark_eV": -5.0, "upper_mark_eV": -1.3}, "Mo 4d": {"electrons_per_atom": 5.3, "centre_eV": -3.05, "lower_mark_eV": -5.3, "upper_mark_eV": -1.0}, "Cr 3d": {"electrons_per_atom": 5.2, "centre_eV": -2.29, "lower_mark_eV": -4.5, "upper_mark_eV": -0.8}}, "states_at_the_fermi_level_per_eV_per_atom": 0.48, "mean_states_per_eV_per_atom_in_ranges_from_the_fermi_level": {"−1.5 to 0 eV": 0.76, "−0.3 to 0 eV": 0.49, "0 to 0.3 eV": 0.39, "0 to 1.5 eV": 0.96}, "shares_at_the_fermi_level_percent": {"Cr 3d": 54, "W 5d": 24, "Mo 4d": 10, "the rest": 12}, "states_at_the_fermi_level_per_eV_per_atom_of_its_element": {"W 5d": 0.23, "Mo 4d": 0.49, "Cr 3d": 0.64}}, "ground_state": {"method": "r²SCAN", "program": "our DFT code", "energy_above_hull_meV_per_atom": 138, "magnetic_order": "ferromagnetic", "kind_of_order_is_decided_in_this_method": false}, "notes_on_the_results": {"notes": ["Within 1.5 eV of the Fermi level the density of states, per eV and atom and averaged over about 0.1 eV, is highest (2.14) at the upper end of that range. Within 1.5 eV of the Fermi level it is lowest (0.37) at +0.20 eV.", "The remaining notes are on the crystal's structure and ground state.", "The magnetic order is undecided, since the lowest states are too close to rank with confidence. DFT often gives a metal weak moments that the real one lacks, so this one's may not be real.", "Spin–orbit coupling takes the ground state's largest spin moment from 0.25 to 0.09 μB."]}, "run_times": {"this_property": ["Our DFT code, r²SCAN single point with density of states, 3 runs (10 atoms, 2,420-point k-mesh for the density of states, spin-polarised): from 29 s (432 k-points) to 1.9 min (1,296 k-points) on 16 vCPUs (AMD EPYC), summing to 3.3 min."]}}